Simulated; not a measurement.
{"formula": "Ca8RhAg2", "space_group": "C2/m", "property": "optical response and colour of a metal", "method": {"name": "r²SCAN", "program": "dft", "known_error": "In our tests on 21 metals, its reflectance near 633 nm missed the measured one by 4 percentage points in the median, but by 19 to 28 in copper, TiN and AuAl₂, and in an earlier test by 38 in VN."}, "notes": ["The spectrum is that of independent particles, without local fields or spin–orbit coupling. The free electrons' damping isn't calculated, but taken as 0.1 eV. The transitions between bands are smeared by 0.1 eV, and their lifetimes, which would smooth peaks and dips, are left out.", "A reflectance is a flat surface's at normal incidence, and the colour is that of its mirror reflection in daylight. They and ε are means over polarisations. The film is free-standing and has that mean ε, and the sunlight is AM1.5G. The sphere is far smaller than the wavelength, and a value for a range is a mean over photon energy.", "The lowest plasmon is taken as the first energy at which ε₁ rises through zero with an ε₂ under 2, or under 5 if that zero is sharp. The strongest peak of energy loss can lie far higher."], "values": {"unscreened_plasma_energy_of_free_electrons_eV": 3.2, "least_unscreened_plasma_energy_over_polarisations_eV": 2.99, "polarisation_of_plasmon_and_onset": "in the direction in which the crystal conducts best", "lowest_plasmon_eV": 4.68, "interband_onset_eV": null, "width_of_clear_window_above_plasmon_eV": 0.0, "reflectance_percent": {"450 nm": 55, "550 nm": 63, "633 nm": 67, "650 nm": 68}, "permittivity_at_633_nm": {"ε1": -7.7, "ε2": 6.7}, "interband_ε2": {"0.5 eV": 64, "0.75 eV": 38, "1 eV": 26, "1.25 eV": 17, "1.5 eV": 12, "2 eV": 6.5, "3 eV": 3.4, "5 eV": 2.3}, "plasmonic_quality_−ε1/ε2_at_633_nm": 1.2, "colour_CIELAB": {"L*": 84, "a*": 0, "b*": 8, "C*": 8}, "sunlight_absorbed_by_an_opaque_piece_percent": 32, "daylight_through_a_10_nm_film_percent": 53, "width_of_hyperbolic_range_eV": 0.0, "absorption_of_a_small_sphere_in_water_um2_per_um3": {"400 to 700 nm": 54, "700 to 1350 nm": 6.2}, "mean_interband_ε2_from_800_to_2500_nm": 29}, "structure": {"cell": {"a": 22.474, "b": 4.251, "c": 7.765, "beta": 92.26}, "sites": [["Ca", "4i", 0.1029, 0, 0.521], ["Ca", "4i", 0.1223, 0, 0.0198], ["Ca", "4i", 0.2661, 0, 0.2924], ["Ca", "4i", 0.4947, 0, 0.7719], ["Rh", "2a", 0, 0, 0], ["Ag", "4i", 0.3352, 0, 0.69]], "relaxed_in": "r²SCAN", "starting_structure": "a calculated one from the Alexandria database"}, "ground_state": {"method": "r²SCAN", "program": "dft", "energy_above_hull_meV_per_atom": 57, "magnetic_order": "none"}, "notes_on_the_results": {"notes": ["The free electrons' plasma energy is 3.20 eV (3.6 at 16° from c, 3.0 at 18° from a and 3.0 along b). The plasmon is given for light polarised in the direction in which the crystal conducts best. With the transitions between bands, the lowest plasmon lies at 4.68 eV, where that polarisation's ε₁ rises through zero and ε₂, with the free electrons' part, is 1.7.", "Up to 8 eV, the mean ε₂ of the transitions between bands has a local peak of 2.9 at 5.7 eV. For light polarised in the direction in which the crystal conducts best, the ε₂ of the transitions between bands is already over 1 at 0.3 eV, the lowest energy that is looked at, so no onset is given. It is over 1 at the plasmon, so no clear window, in which it would stay under 1, opens there.", "At 633 nm, depending on the polarisation, the reflectance runs from 65 to 69%, a contrast of 4 points.", "Between 0.5 and 5 eV, a small sphere of it in water absorbs with its most prominent peak at 3.23 eV, where its cross-section for each volume is 100 μm² per μm³ and ε is −2.2 + 2.8i for the polarisation that absorbs most. The sphere's plasmon needs ε₁ near −3.5 and a small ε₂.", "From 4.18 eV to 4.91 eV, ε₁ is negative for one polarisation and positive for another, and that is the widest of several such stretches. But to count as hyperbolic it has to be larger in size than ε₂ in both, and no such range is 0.05 eV wide. Within that stretch it comes nearest at 4.79 eV, where ε is −0.37 + 2.0i at 23° from a and 0.33 + 1.8i at 20° from c."]}, "run_times": {"this_property": ["r²SCAN single point with independent-particle optics (11 atoms, 160 k-points, 80-point k-mesh for the optics, 213 bands, k·p interpolation between the k-points): 53 s on 16 vCPUs (Intel Xeon)."]}}